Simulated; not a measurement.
{"formula": "K2PtCl4", "space_group": "P4/mmm", "property": "relaxed structure and formation energy", "method": {"name": "r²SCAN+rVV10", "program": "dft", "known_error": "On compounds with a large volume per atom in our tests, it missed measured formation enthalpies by 0.06 eV per atom and volumes by 1.7% on average. Its competing phases and elements may have used one too. Put on one zero, their energies agreed within 0.13 meV per atom in nine of ten, but about one magnetic run in fifty ended in another state."}, "notes": ["A learned potential took the relaxation's first steps, and DFT finished it. No distortion of lower symmetry was looked for, except any that an order of spins or orbitals brings, so the crystal may be unstable against one.", "The values with spin–orbit coupling rest on a further run, with no atom moved. All the others leave it out.", "The hull is built from a list of measured and predicted phases of these elements, in the same method. Most of those were relaxed by a learned potential and then loosely by DFT, which in a few left the potential's cell as it was.", "In our tests the cohesive energies of 22 transition metals missed by 0.4 eV per atom on average, and a compound carries its elements' errors in proportion.", "The formation energy is relative to bcc K, fcc Pt and Cl₂ molecules.", "Our list of phases has no other structure of this formula, so none was compared.", "In our tests on compounds of Rh, Ir, Pd, Pt or Au with oxygen or a halogen, the gap in r²SCAN+rVV10 was typically 30 to 50% narrower than HSE06's, which may itself be too wide.", "With spin–orbit coupling a gap in r²SCAN+rVV10 is usually too narrow, so it needn't be nearer the real one than the gap without."], "values": {"formation_energy_eV_per_atom": -1.615, "energy_above_hull_meV_per_atom": 16, "cohesive_energy_eV_per_atom": 3.5, "band_gap_eV": 2.06, "gap_is_direct": false, "least_direct_gap_eV": 2.12, "density_g_per_cm3": 3.52, "volume_Å3_per_atom": 27.97, "magnetic_order": "none", "formation_energy_with_spin_orbit_eV_per_atom": -1.608, "band_gap_with_spin_orbit_eV": 1.84, "least_direct_gap_with_spin_orbit_eV": 1.84, "dimensions_of_bonding": 3, "is_polar": false, "nearest_neighbours_Å": {"Pt–Cl": 2.31, "K–Cl": 3.19}, "neighbours": {"K": "8 Cl at 3.19 Å [KCl₈ cube]", "Pt": "4 Cl at 2.31 Å [PtCl₄ square]", "Cl": "1 Pt at 2.31 Å and 4 K at 3.19 Å"}, "lowest_mixture_of_other_formulas": [{"formula": "K2PtCl6", "space_group": "Fm-3m", "share_of_atoms": 0.643, "formation_energy_eV_per_atom": -1.519, "structure_is_from": "the Materials Project"}, {"formula": "KCl", "space_group": "Fm-3m", "share_of_atoms": 0.286, "formation_energy_eV_per_atom": -2.288, "structure_is_from": "the Materials Project"}, {"formula": "Pt", "share_of_atoms": 0.071}], "energy_above_that_mixture_meV_per_atom": 16}, "measured": ["Measured at an unlisted temperature: a = 7.024 Å and c = 4.147 Å (Acta Crystallographica B 39, 49, 1983; COD 2106926). The relaxed volume is 4.3% smaller. In the measured cell, the relaxed fractional coordinates put every atom within 0.03 Å of its measured place.", "The measured span of the chemical-shift tensor of its Pt atoms is 10420 ppm, by solid-state NMR, on a powder (quoted by Lucier et al., Journal of the American Chemical Society, 2013).", "Measured: density 3.3 g/cm³.", "Measured: density 3.382 g/cm³ (tetragonal).", "Measured: density 3.38 g/cm³ (tetragonal, 298 K).", "Measured: formation enthalpy -254.7 kcal/mol, or -1.578 eV/atom (298 K).", "Measured: formation enthalpy -254.7 kcal/mol (298 K).", "Measured: formation enthalpy -1054 kJ/mol (298.15 K, National Bureau of Standards selected thermochemical value).", "Measured: volume 29.23 Å³/atom (diffraction)."], "structure": {"cell": {"a": 6.958, "c": 4.045}, "sites": [["K", "2e", 0, 0.5, 0.5], ["Pt", "1a", 0, 0, 0], ["Cl", "4j", 0.2351, 0.2351, 0]], "relaxed_in": "r²SCAN+rVV10", "before_relaxation": {"source": "a measured one from the Crystallography Open Database", "space_group": "P4/mmm", "cell": {"a": 7.024, "c": 4.147}, "sites": [["K", "2e", 0, 0.5, 0.5], ["Pt", "1a", 0, 0, 0], ["Cl", "4j", 0.2323, 0.2323, 0]]}}, "notes_on_the_results": {"notes": ["The relaxed crystal is itself among the listed phases, one from the Materials Project, and the Materials Project or the COD lists a sample in its space group.", "No moments survive from a start with parallel spins.", "The band gap is indirect, from A to M. The least direct gap lies at M."]}, "run_times": {"relaxation_and_ground_state": ["r²SCAN+rVV10 single point, 3 runs (7 atoms): from 5 s (45 k-points) to 9 s (48 k-points, spin-polarised) on 4 vCPUs (AMD EPYC), summing to 21 s.", "r²SCAN+rVV10 relaxation (7 atoms, 48 k-points, 5 steps): 10 s on 4 vCPUs (AMD EPYC).", "r²SCAN+rVV10 single point with band energies, 3 runs (7 atoms, 48 k-points): from 6 s (bands at 17 k-points) to 10 s (bands at 54 k-points) on 4 vCPUs (AMD EPYC), summing to 24 s.", "r²SCAN+rVV10+SOC single point with band energies, 2 runs (7 atoms, 45 k-points): 5 s (bands at 11 k-points) and 8 s (with a search for the band edges over many further k-points) on 16 vCPUs (AMD EPYC).", "Together these used 7.1 vCPU-minutes."]}}